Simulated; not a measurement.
{"formula": "BaV7O9", "space_group": "P4/mmm", "property": "band gap", "method": {"name": "HSE06, without phonons or spin–orbit coupling", "program": "dft", "known_error": "In our tests HSE06 left no gap in two magnets that are measured to have one of about 1 eV or more."}, "notes": ["The calculation keeps the crystal's symmetry, so it could miss a gap that needs orbitals or charges to order, or atoms to pair.", "The remaining notes are on the crystal's structure and ground state.", "r²SCAN+U can choose the wrong magnetic order, or give one to a crystal that really has none."], "caution": "Some of these results are doubtful; see the notes after them.", "values": {"band_gap_eV": 0.0, "sizes_of_the_largest_moments_within_atomic_spheres_μB": {"V": 1.49}}, "structure": {"cell": {"a": 3.992, "c": 12.031}, "sites": [["Ba", "1a", 0, 0, 0], ["V", "1d", 0.5, 0.5, 0.5], ["V", "2h", 0.5, 0.5, 0.163], ["V", "4i", 0, 0.5, 0.3331], ["O", "1c", 0.5, 0.5, 0], ["O", "2e", 0, 0.5, 0.5], ["O", "2g", 0, 0, 0.3361], ["O", "4i", 0, 0.5, 0.174]], "relaxed_in": "r²SCAN+U (U = 1 eV on V)", "starting_structure": "a guess, made by putting other elements into another crystal's structure, and relaxing or resizing it with learned potentials"}, "ground_state": {"method": "r²SCAN+U", "program": "dft", "energy_above_hull_meV_per_atom": 186, "band_gap_eV": 0.0, "magnetic_order": "antiferromagnetic", "kind_of_order_is_decided_in_this_method": false}, "notes_on_the_results": {"notes": ["HSE06's state is the lower of two that were found with the d or f orbitals filled differently, by 13 meV per atom.", "The remaining notes are on the crystal's structure and ground state.", "The lowest calculated mixture of competing phases rests on the fitted energy of V, with which that metal's compounds are usually off by 0.1 eV for each of its atoms, and seldom by over 0.3. Alloys and other metal-rich compounds of V are left out in r²SCAN+U, and one of them might lower the mixture.", "The magnetic order is undecided, since the states that were compared may fill their orbitals differently.", "In its magnetic order, a distortion shifts atoms by up to 0.04 Å, which is averaged out in the structure that is given.", "The crystal comes out as a metal with its U, which suits insulators: a U favours moments, and an order of charges or orbitals that would open a gap can be missed."]}, "run_times": {"this_property": ["HSE06 single point with band energies, 2 runs (34 atoms, 50 k-points, bands at 6 k-points, spin-polarised): 12 to 33 min each on 32 vCPUs (AMD EPYC).", "PBEsol+U single point, 2 runs (34 atoms, 16 k-points, spin-polarised): 16 to 20 s each on 4 vCPUs (AMD EPYC).", "PBEsol+U search for the lowest filling of the orbitals (34 atoms, 16 k-points, spin-polarised, light settings): 1.9 min on 16 vCPUs (AMD EPYC).", "HSE06 single point with band energies, with its SCF unconverged (34 atoms, 50 k-points, bands at 6 k-points, spin-polarised): 3.7 min on 32 vCPUs (AMD EPYC).", "Together these used 27 vCPU-hours."]}}